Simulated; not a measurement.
{"formula": "Ti4Cu2O", "space_group": "Fd-3m", "property": "magnetic ground state among collinear orders", "method": {"name": "r²SCAN", "program": "dft", "known_error": "On metals with no moment on V to Ni or in an f shell in our tests, it told rightly whether a magnet has a net moment or is an antiferromagnet in 4 of 7, gave moments to 7 of 18 that have no magnetic order, and made weak magnets' moments several times too large."}, "notes": ["The moments are spins alone, and a site's is that within a sphere whose radius is about 0.4 of its atom's shortest bond.", "A label such as Ti1 counts that element's sites, in the structure's order.", "r²SCAN can give a metal moments that are too large, or that the real one lacks, and can choose the wrong order."], "caution": "Some of these results are doubtful; see the notes after them.", "values": {"magnetic_order": "ferromagnetic", "kind_of_order_is_decided_in_this_method": false, "net_moment_μB_per_formula_unit": 2.23, "magnetisation_T": 0.28, "site_moments_μB": {"Ti1": 0.16, "Ti2": 0.38, "Cu": 0.07}, "spin_polarisation_at_fermi_level_percent": -23, "list_of_orders": [{"order": "parallel spins", "energy_meV_per_magnetic_atom": 0}, {"order": "parallel spins (0.2 to 0.4 μB on only 3/4 of the Ti)", "energy_meV_per_magnetic_atom": 4.5}, {"order": "spins opposed in 1/3 of the Ti2–Ti2 pairs at 2.95 Å and none at 4.24 Å (0.4 μB on only 7/8 of the Ti)", "energy_meV_per_magnetic_atom": 4.8}, {"order": "spins opposed in half of the Ti2–Ti2 pairs at 2.95 Å and 1/4 at 4.24 Å (0.4 μB on only 81% of the Ti)", "energy_meV_per_magnetic_atom": 6.5}, {"order": "spins opposed in half of the Ti2–Ti2 pairs at 2.95 Å and all at 4.24 Å (0.4 μB on only 3/4 of the Ti)", "energy_meV_per_magnetic_atom": 11.1}]}, "structure": {"origin_choice": 2, "cell": {"a": 11.391}, "sites": [["Ti", "16c", 0, 0, 0], ["Ti", "48f", 0.4417, 0.125, 0.125], ["Cu", "32e", 0.2089, 0.2089, 0.2089], ["O", "16d", 0.5, 0.5, 0.5]], "relaxed_in": "r²SCAN", "starting_structure": "a measured one from the Crystallography Open Database"}, "ground_state": {"method": "r²SCAN", "program": "dft", "energy_above_hull_meV_per_atom": 0}, "notes_on_the_results": {"notes": ["By their coarse meshes of k-points, the list's energies can be several meV off.", "The polarisation is averaged over about 0.1 eV, and is negative since it favours the minority spin.", "The magnetic order is undecided, since the lowest states are too close to rank with confidence. One of them has a net moment of 1.5 μB per formula unit, and the values are for another. The pairs that O bridges at over 140° are Ti–O–Ti at 4.24 Å (180°).", "This is the lowest state found from 47 collinear starts. The list's distances and energies, per magnetic atom, are from rougher runs with fewer k-points, on the structure relaxed from parallel spins. With the two compared states relaxed and with the full k-points, the best other state lies 2.6 meV per magnetic atom higher. The list leaves out further states, from +7.4 up. The atoms that count as magnetic here are 3/4 of the Ti."]}}